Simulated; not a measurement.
{"title": "CH₃Cl breaking its C–Cl bond, on bare Rh(111)", "sort": "an etchant's dissociation", "process": "chemical etching, by neutral molecules or atoms in a vacuum, with no ions, light or solvent", "equation": "the surface + CH₃Cl(g) → CH₃ (on 1 Rh) + Cl (on 3 Rh)", "notation": "A star marks an atom that is bound to the rest of the solid, a dot a dangling bond, and (g) one molecule or atom in the gas.", "surface": "bare Rh(111).", "molecules": ["CH₃Cl, chloromethane"], "series": [{"series": "A molecule breaks one of its bonds on a bare surface (the surface: bare Rh(111))", "what_changes": "the etchant", "here": "CH₃Cl"}, {"series": "A molecule breaks one of its bonds on a bare surface (the etchant: CH₃Cl)", "what_changes": "the surface and its site", "here": "bare Rh(111)"}], "method": {"slab": "The slab was cut from the bulk crystal, with 4 atomic layers. The lowest 2 are held at the bulk's places. For this record DFT relaxed all but the 32 held atoms of the slab's 64 (Rh₆₄), in a periodic cell of 10.71 by 10.71 Å at 120° (0.99 nm²) that is 22.5 Å high.", "dft": "Plane-wave PAW DFT, with a cutoff of 510 eV (around which the plane waves fade out), a 3×3 mesh of k-points centred on Γ, Gaussian smearing of 0.2 eV and a dipole correction. Each gas is one molecule in a box, at the same cutoff. Structures were converged on r²SCAN+rVV10's own forces, to 0.03 eV/Å unless a doubt says otherwise, by our optimiser, in which a learned potential only chooses the next point. Each energy is then a single point with a search for lower electronic states, magnetic ones included. That search keeps the metal's magnetic order. The values in rev-vdW-DF2 and RPBE are such single points on r²SCAN+rVV10's structures, and not those methods' own minima or saddles. RPBE has no dispersion term, so can put a state that dispersion binds, as it does a large adsorbed molecule, far too high.", "search": "Paths were searched with the potential PET-MAD (PET-MAD-S 1.6, learned from r²SCAN without spin), with D3(BJ) added. From 2 choices of reacting atoms it relaxed 111 poses with the bonds half made, tried to climb from 18 of them to saddles, and drove the bonds from 10 other starts, and found 4 paths, repeats included. The choices were of these sorts: with only Cl drawn to Rh; with Cl drawn to Rh and C to Rh. 4 of the lowest paths were then tried in DFT. The record gives one that runs downhill from the gas if there is one, and otherwise the lowest, preferring those without side reactions. Each saddle has a negative curvature in DFT, and was followed down on both sides. A lower path, or another reaction altogether, may exist. Any barrier between the gas and the path's start wasn't searched for in DFT. Beside those counts, a second search from 33 new starts, with another learned potential, offered DFT one further path. The path that is given came from it. The lowest product was sought from poses of the whole gas, and then by 410 relaxations in another learned potential, with the fragments set down at random sites or as in like cases' products. DFT relaxed 4 of the forms that those searches gave. The times that are listed leave out those searches' runs on the potentials.", "zero_point_terms": "They are harmonic, from the vibrations of 6 atoms at and around the reacting bonds, with all the others held.", "warnings": "The optimiser's points go through the program's interface for dynamics, which can warn of a trajectory's energy whenever the search jumps to an unrelated structure. A real change of electronic state at a given structure shows against its single point, and is then listed as a doubt."}, "known_errors": ["This sort of step hasn't been checked against measurements. Where 17 saddles from the same search were set against experiments, mostly for small molecules on silicon and metals, r²SCAN+rVV10's energy from the gas was off by 0.38 eV on average (70% of their mean size), and too low in 16. In a related check of 14 measured bonds of H, O, Cl and I atoms to metals, r²SCAN+rVV10 overbound by a mean 12% (28% in the four with a halogen), where RPBE erred by 5%.", "In a random 44 steps with a whole barrier, a harder search from another seed moved that by a mean 0.04 eV (3%), and lowered no highest saddle by over 0.05 eV, but in two it found only a barrier 0.3 or 0.5 eV (5 or 48%) higher. Of eight with a partial or stray path, it lowered one by 1.05 eV (75% of those barriers' mean). Of 11 with no barrier, it gave a saddle in one. ", "Energies are electronic ones, extrapolated to no smearing, with no zero-point, thermal or entropy terms and no spin–orbit coupling. They hold for this slab and coverage, and the slab's size wasn't varied for this case."], "doubts": ["Some of these results are doubtful; see the notes after them."], "reacting_bonds": {"mechanism_searched": "One C–Cl bond parts. The halves were drawn towards open atoms of the surface, but are free to end anywhere, or to part further.", "site_and_mechanism": "with only Cl drawn to Rh", "bonds_to_break": ["Cl69–C65"], "pairs_that_the_search_drew_together": ["Rh49–Cl69"]}, "outcome": "One saddle was found on the path. The lowest product found with no other bond of the gas parted is CH₃ (on 3 Rh) + Cl (on 3 Rh).", "values": [{"quantity": "barrier", "definition": "The energy of the saddle less that of the path's start.", "eV": {"r²SCAN+rVV10": 0.67, "rev-vdW-DF2": 0.68, "RPBE": 0.77}, "agreement": "The slab's 2 methods with dispersion span 0.01 eV, or 1% of r²SCAN+rVV10's value.", "zero_point_term_to_add_eV": {"r²SCAN+rVV10": -0.11}}, {"quantity": "saddle's energy from the gas", "definition": "The energy of the saddle less that of the reactants apart. It's negative where the saddle lies below the gas's level.", "eV": {"r²SCAN+rVV10": -0.08, "rev-vdW-DF2": 0.09, "RPBE": 0.89}, "agreement": "The slab's 2 methods with dispersion disagree on the sign, and span 0.17 eV. RPBE, without dispersion, has the opposite sign to r²SCAN+rVV10.", "zero_point_term_to_add_eV": {"r²SCAN+rVV10": -0.09}}, {"quantity": "reverse barrier", "definition": "The energy of the saddle less that of the path's end.", "eV": {"r²SCAN+rVV10": 1.96, "rev-vdW-DF2": 1.8, "RPBE": 1.61}, "agreement": "The slab's 2 methods with dispersion span 0.16 eV, or 8% of r²SCAN+rVV10's value.", "zero_point_term_to_add_eV": {"r²SCAN+rVV10": -0.03}}, {"quantity": "largest rise", "definition": "Each method's own largest rise from one state to a later one, between the reactants and the products, among the states that it calculated. In r²SCAN+rVV10 it's from the path's start to the saddle.", "eV": {"r²SCAN+rVV10": 0.67, "rev-vdW-DF2": 0.68, "RPBE": 0.89}, "agreement": "The slab's 2 methods with dispersion span 0.01 eV, or 1% of r²SCAN+rVV10's value.", "zero_point_term_to_add_eV": {"r²SCAN+rVV10": -0.11}}, {"quantity": "adsorption energy", "definition": "The energy of the path's start less that of the reactants apart. It's negative where the gas binds, before it reacts. Only places near the reacting sites were searched.", "eV": {"r²SCAN+rVV10": -0.74, "rev-vdW-DF2": -0.59, "RPBE": 0.11}, "agreement": "The slab's 2 methods with dispersion agree on the sign, and span 0.15 eV, or 20% of r²SCAN+rVV10's value. RPBE, without dispersion, has the opposite sign to r²SCAN+rVV10.", "zero_point_term_to_add_eV": {"r²SCAN+rVV10": 0.02}}, {"quantity": "reaction energy", "definition": "The energy of the path's end less that of the reactants apart. It's negative where the step releases energy. The product is the minimum in which this path ends, and may not be the lowest.", "eV": {"r²SCAN+rVV10": -2.04, "rev-vdW-DF2": -1.71, "RPBE": -0.72}, "agreement": "The slab's 2 methods with dispersion agree on the sign, and span 0.33 eV, or 16% of r²SCAN+rVV10's value. RPBE, without dispersion, has the same sign as r²SCAN+rVV10.", "zero_point_term_to_add_eV": {"r²SCAN+rVV10": -0.05}}, {"quantity": "reaction energy to the lowest product found", "definition": "The energy of the same bond's splitting, to the lowest product of a separate search over sites and conformers, which a learned potential proposed and DFT relaxed. No path to that product was calculated. This case's series take this value. In it C65 is bonded to H68, H66, H67, Rh50, Rh55 and Rh51; Cl69 is bonded to Rh64, Rh49 and Rh61.", "eV": {"r²SCAN+rVV10": -2.19, "rev-vdW-DF2": -1.81, "RPBE": -0.69}, "agreement": "The slab's 2 methods with dispersion agree on the sign, and span 0.38 eV, or 17% of r²SCAN+rVV10's value. RPBE, without dispersion, has the same sign as r²SCAN+rVV10."}], "rate_constants": {"about": "log₁₀ of rates in s⁻¹ over one saddle at one site, by harmonic transition-state theory. Each takes its method's energies, and r²SCAN+rVV10's quantum vibrations of the atoms that the zero-point terms cover, with those under 50 cm⁻¹ raised to that. The spread is that of the methods with dispersion. It isn't the whole error, since tunnelling, other paths, anharmonic motion and the other atoms' entropy are left out. None is given where a barrier is too low for the theory, or from a molecule that the method binds by under 3kT. They haven't been checked against measurements, and aren't rates of growth or etching.", "tables": [{"of": "From the gas over the saddle. It's for a free site and an ideal gas at 1 Torr, and holds while adsorbed molecules mostly desorb again. None is given where they would mostly fill the site.", "rates": [{"celsius": 25, "log10_per_second": {"r²SCAN+rVV10": null, "rev-vdW-DF2": 2.2, "RPBE": -11.3}}, {"celsius": 250, "log10_per_second": {"r²SCAN+rVV10": 4.3, "rev-vdW-DF2": 2.7, "RPBE": -4.9}, "spread_in_decades": 1.6}, {"celsius": 600, "log10_per_second": {"r²SCAN+rVV10": 4.3, "rev-vdW-DF2": 3.3, "RPBE": -1.3}, "spread_in_decades": 1.0}]}, {"of": "From the path's start over the saddle. The molecule can desorb instead, so this doesn't rank gases by how readily they react.", "rates": [{"celsius": 25, "log10_per_second": {"r²SCAN+rVV10": 3.4, "rev-vdW-DF2": 3.2, "RPBE": null}, "spread_in_decades": 0.2}, {"celsius": 250, "log10_per_second": {"r²SCAN+rVV10": 7.8, "rev-vdW-DF2": 7.7, "RPBE": null}, "spread_in_decades": 0.1}, {"celsius": 600, "log10_per_second": {"r²SCAN+rVV10": 10.2, "rev-vdW-DF2": 10.1, "RPBE": null}, "spread_in_decades": 0.1}]}, {"of": "Backwards from the path's end over the saddle.", "rates": [{"celsius": 25, "log10_per_second": {"r²SCAN+rVV10": -19.5, "rev-vdW-DF2": -16.7, "RPBE": -13.5}, "spread_in_decades": 2.8}, {"celsius": 250, "log10_per_second": {"r²SCAN+rVV10": -5.2, "rev-vdW-DF2": -3.6, "RPBE": -1.8}, "spread_in_decades": 1.6}, {"celsius": 600, "log10_per_second": {"r²SCAN+rVV10": 2.4, "rev-vdW-DF2": 3.3, "RPBE": 4.4}, "spread_in_decades": 0.9}]}]}, "notes": ["In rev-vdW-DF2 the atoms' moments differ much from r²SCAN+rVV10's in the surface before the step, the path's start, the saddle and the path's end.", "In RPBE the atoms' moments differ much from r²SCAN+rVV10's in the surface before the step, the path's start, the saddle and the path's end."], "states": {"about": "All of these are r²SCAN+rVV10's, unless a key names another method. An atom's number is its place in the cell, and a bonded neighbour is any atom within about 1.3 times the sum of the covalent radii, which at a saddle can be a mere contact. Energies count from the surface before the step, with any arriving gas far away. An imaginary wavenumber is from DFT's curvature along a direction that the optimiser's model gave, so its size is a lower limit. Stiff vibrations are the harmonic ones above 1300 cm⁻¹, of the atoms around the reacting bonds alone. Atoms' moments are Hirshfeld's. Where a molecule has no bound empty level, its LUMO is a state of its box. A d band's centre is taken from 10 eV below the Fermi level to 5 eV above. The dipole is the whole cell's, and is positive where its positive end is on top.", "in_order": [{"state": "the surface before the step", "is": "a minimum", "bonded_neighbours_Å": {"Rh49": "9 Rh at 2.66 to 2.68"}, "bader_charges_e": {"Rh49": -0.05}, "moments_muB": {"cell": 0.5, "Rh49": -0.46}, "work_function_eV": 5.22, "d_band_centres_from_the_fermi_level_eV": {"Rh49": -1.95}, "cell's_moment_by_method_muB": {"r²SCAN+rVV10": 0.5, "rev-vdW-DF2": 0.0, "RPBE": 0.0}, "dipole_e_Å": 0.01}, {"state": "the arriving gas", "is": "a molecule of CH₃Cl", "lengths_Å": {"Cl69–C65": 1.78}, "stiff_vibrations_per_cm": [1375, 1478, 1480, 3066, 3168, 3169], "bonded_neighbours_Å": {"C65": "H68 1.09, H67 1.09, H66 1.09, Cl69 1.78", "Cl69": "C65 1.78"}, "bader_charges_e": {"C65": 0.17, "Cl69": -0.3}, "homo_lumo_gap_eV": {"r²SCAN+rVV10": 7.02}}, {"state": "the path's start", "is": "a minimum", "energy_eV": -0.74, "lengths_Å": {"Cl69–C65": 1.81, "Rh49–Cl69": 2.43}, "stiff_vibrations_per_cm": [1347, 1443, 1446, 3028, 3134, 3161], "bonded_neighbours_Å": {"Rh49": "Cl69 2.43, 9 Rh at 2.69 to 2.72", "C65": "H67 1.09, H66 1.09, H68 1.09, Cl69 1.81", "Cl69": "C65 1.81, Rh49 2.43"}, "bader_charges_e": {"Rh49": 0.05, "C65": 0.12, "Cl69": -0.25, "sum over the atoms from the gas": 0.06}, "moments_muB": {"cell": 0.71, "Rh49": -0.21, "C65": 0.0, "Cl69": -0.01}, "work_function_eV": 4.39, "dipole_e_Å": 0.46}, {"state": "the saddle", "is": "a saddle", "energy_eV": -0.08, "lengths_Å": {"Cl69–C65": 2.34, "Rh49–Cl69": 2.44}, "imaginary_wavenumber_per_cm": 327, "stiff_vibrations_per_cm": [1403, 1406, 3084, 3257, 3270], "bonded_neighbours_Å": {"Rh49": "Cl69 2.44, 9 Rh at 2.62 to 2.75", "C65": "H67 1.08, H68 1.08, H66 1.08", "Cl69": "Rh49 2.44, Rh61 2.45, Rh64 2.56"}, "bader_charges_e": {"Rh49": 0.06, "C65": -0.04, "Cl69": -0.36, "sum over the atoms from the gas": -0.22}, "moments_muB": {"cell": 1.43, "Rh49": -0.3, "C65": 0.42, "Cl69": -0.01}, "work_function_eV": 4.64, "dipole_e_Å": 0.32, "other_bonds_since_the_reactants": "Rh61–Cl69 and Rh64–Cl69 formed"}, {"state": "the path's end", "is": "a minimum", "energy_eV": -2.04, "lengths_Å": {"Cl69–C65": 3.64, "Rh49–Cl69": 2.45}, "stiff_vibrations_per_cm": [1405, 1410, 2974, 3055, 3096], "bonded_neighbours_Å": {"Rh49": "Cl69 2.45, 9 Rh at 2.62 to 2.76", "C65": "H67 1.09, H68 1.09, H66 1.10, Rh50 2.07", "Cl69": "Rh64 2.41, Rh49 2.45, Rh61 2.45"}, "bader_charges_e": {"Rh49": 0.07, "C65": -0.17, "Cl69": -0.42, "sum over the atoms from the gas": -0.56}, "moments_muB": {"cell": 1.38, "Rh49": -0.24, "C65": 0.0, "Cl69": -0.02}, "work_function_eV": 5.06, "dipole_e_Å": 0.09, "other_bonds_since_the_reactants": "Rh50–C65, Rh61–Cl69 and Rh64–Cl69 formed"}]}, "structures": {"about": "Positions in Å of the reacting groups and the atoms that hold them, with the vacuum along +z. The minima and saddles are r²SCAN+rVV10's. The slab is periodic in its plane, so two bonded atoms may be printed a cell apart.", "the path's start": "Rh49 0.00 6.19 12.59; Rh50 -1.35 8.52 12.49; Rh61 -2.69 6.19 12.49; Rh64 -1.35 3.85 12.49; C65 0.01 7.73 15.71; H66 -0.88 8.23 15.35; H67 0.01 7.61 16.79; H68 0.91 8.22 15.35; Cl69 0.01 6.06 15.01", "the saddle": "Rh49 0.03 6.21 12.53; Rh50 -1.34 8.54 12.49; Rh61 -2.71 6.21 12.53; Rh64 -1.34 3.84 12.53; C65 -1.30 7.36 15.92; H66 -2.12 7.92 15.49; H67 -1.47 6.82 16.83; H68 -0.29 7.70 15.71; Cl69 -1.33 5.55 14.44", "the path's end": "Rh49 0.03 6.21 12.53; Rh50 -1.34 8.56 12.60; Rh61 -2.71 6.21 12.53; Rh64 -1.34 3.82 12.52; C65 -1.38 9.00 14.63; H66 -2.17 9.72 14.88; H67 -1.59 8.04 15.12; H68 -0.42 9.39 14.95; Cl69 -1.34 5.36 14.37"}, "notes_on_the_results": {"doubts": ["In r²SCAN+rVV10 this slab is slightly lower with weak magnetic moments, which are probably an artefact of the functional."]}, "run_times": ["search for the step's paths with the learned potential PET-MAD and D3(BJ) (69 atoms): 1,499 s on 16 vCPUs (Intel Xeon).", "starts for a second search with the learned potential PET-MAD and D3(BJ) (69 atoms): 194 s on 8 vCPUs (AMD EPYC).", "searches for saddles and their ends with a learned potential, and not DFT (69 atoms): 34 s on one shared H100.", "single points on a second search's paths with the learned potential PET-MAD and D3(BJ) (69 atoms): 39 s on 4 vCPUs (AMD EPYC).", "r²SCAN+rVV10 relaxation, with the learned potential PET-MAD choosing the steps, 8 runs (64 to 69 atoms): 150 to 4,315 s each on 16 vCPUs (AMD EPYC, AMD EPYC 9755, Intel Xeon, Intel Xeon 6975P-C).", "r²SCAN+rVV10 single point, with a search for lower electronic states, 11 runs (64 to 69 atoms): 545 to 2,364 s each on 16 vCPUs (AMD EPYC 9755, Intel Xeon, Intel Xeon 6975P-C, Intel Xeon Platinum 8488C).", "r²SCAN+rVV10 relaxation of a molecule in the DFT code, with the learned potential PET-MAD choosing the steps (5 atoms): 14 s on 8 vCPUs (AMD EPYC).", "r²SCAN+rVV10 single point of a molecule in the DFT code, with a search for lower electronic states (5 atoms): 18 s on 8 vCPUs (AMD EPYC).", "r²SCAN+rVV10 search for saddles and their ends in the DFT code, with the learned potential PET-MAD choosing the steps (69 atoms): 39,350 s on 16 vCPUs (AMD EPYC).", "rev-vdW-DF2 single point, with a search for lower electronic states, 2 runs (64 to 69 atoms): 213 to 303 s each on 16 vCPUs (Intel Xeon, Intel Xeon 6975P-C).", "RPBE single point, with a search for lower electronic states, 2 runs (64 to 69 atoms): 198 to 318 s each on 16 vCPUs (AMD EPYC 9755, Intel Xeon 6975P-C).", "rev-vdW-DF2 single point of a molecule in the DFT code, with a search for lower electronic states (5 atoms): 15 s on 8 vCPUs (AMD EPYC).", "RPBE single point of a molecule in the DFT code, with a search for lower electronic states (5 atoms): 9 s on 8 vCPUs (AMD EPYC).", "rev-vdW-DF2 single points on 3 structures in the DFT code, with a search for lower electronic states (69 atoms): 1,137 s on 16 vCPUs (AMD EPYC 9755).", "RPBE single points on 3 structures in the DFT code, with a search for lower electronic states (69 atoms): 1,064 s on 16 vCPUs (Intel Xeon 6975P-C).", "r²SCAN+rVV10 force constants by finite differences in the DFT code, 4 runs (64 to 69 atoms): 960 to 4,642 s each on 16 vCPUs (AMD EPYC 9755, Intel Xeon 6975P-C, Intel Xeon Platinum 8488C).", "r²SCAN+rVV10 force constants by finite differences in the DFT code (5 atoms): 63 s on 8 vCPUs (AMD EPYC)."]}